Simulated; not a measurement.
{"material": "amorphous SiO₂/largely crystalline HfO₂ with an oxide layer of 75% Sm and 25% Zr", "family": "dipole layers between amorphous silica and largely crystalline hafnia", "design": {"dopant": "Zr", "codopant": "Sm", "share": 75}, "added_cations_1e14_per_cm2": {"Sm": 5.44, "Zr": 1.81}, "method": "Learned potentials made this structure. NEP89 quenched the two films, and PET-MAD relaxed them, and then, with every mass set to 25 u, melted the middle of the stack at 5000 K, held it at 3200 K for 4.5 ps, cooled it to 1400 K in 9 ps and then to 100 K, and relaxed it. r²SCAN in our DFT code at 500 eV (PAW, Γ point, dipole correction) then relaxed it for up to 12 steps, towards 0.12 eV/Å. Atoms tagged 0 stayed where the potentials put them, and those tagged 2 moved as one body. The undoped stacks' and crystalline oxides' values were calculated beforehand in our DFT code, with the same PAW files. A threshold shift is the vacuum step of a blank, which is the same stack with a layer of HfO₂, less this stack's. The learned potential is poor for open 4f shells, so it melted Y in place of Sm, and only the DFT relaxation tells the two apart. There Sm is trivalent, with its 4f electrons held in the core, so their levels are left out of the gap.", "check_against_measurements": "This method missed its check: for six elements, differences between mean shifts were 0.32 V off, where 0.25 was allowed and predicting no change gives 0.44. That supports a large change's direction, and not its size. The other quantities are unchecked. No measured shift was compared for Sm. No measured shift was compared for Zr.", "limits": "There is no silicon channel, gate metal or fixed charge, and the layer was put at the interface by hand. The potentials have no explicit long-range electrostatics. PET-MAD's energies favour large dipoles more than r²SCAN's do, so it probably exaggerates differences between layers. The slab's free faces can set its gap. The melt's height is fixed by an assumed volume for each oxide, which the added thickness mostly repeats.", "note": "This is one small glass. Its step scatters from glass to glass by 0.6 to 1.2 V, depending on the layer, so only the mean of many is a prediction. A state's shares are as our DFT code divides it among the atoms, and another division would give other shares.", "caution": "Some of these results are doubtful; see the notes after them.", "zero_of_the_shifts": "The blank only adds HfO₂ to HfO₂, which should shift nothing, yet its vacuum step lies 0.26 ± 0.05 V from that of the stack with no layer, for an unknown cause. So the zero of these shifts is unsure by about that much, and those from the blank were mostly more negative than the measured ones.", "threshold_shift_of_all_cells_V": {"mean": -0.406, "standard_error": 0.067, "cells": 128, "mean_from_the_stack_with_no_layer": -0.142}, "r2SCAN": {"vacuum_step_hafnia_less_silica_eV": -0.876, "slab_gap_eV": 3.926, "highest_filled_state_shares": {"O": 0.95, "Si": 0.0, "Hf": 0.05, "Zr": 0.0, "Sm": 0.0}, "lowest_empty_state_shares": {"O": 0.36, "Si": 0.01, "Hf": 0.07, "Zr": 0.44, "Sm": 0.12}, "threshold_shift_V": -1.02, "largest_force_left_eV_per_angstrom": 0.061, "dopants": {"Sm": {"effective_coordination_number": 5.53, "oxygen_bond_angstrom": 2.335, "share_of_its_oxygens_on_Si": 0.5, "share_of_its_oxygens_on_Hf": 0.5}, "Zr": {"effective_coordination_number": 5.4, "oxygen_bond_angstrom": 2.087, "share_of_its_oxygens_on_Si": 0.3, "share_of_its_oxygens_on_Hf": 0.6}}, "Si_O_Si_bridges": 42, "oxygens_on_one_Si": 12, "O_O_bonds": 0}, "structure_from_the_learned_potentials": {"cell_angstrom": [10.5, 10.5, 29.0], "elements": "O O O O Si Si O Si Si Si Si O O Si O O O O Si O O O Si O O O Si Si O Si Si Si Si O O O O Si O O O Si O Si O O O O Si O O O O O O Si Si O Si O O O O O Si O O O O Si O O Hf O O O O O O O O O O O O O O Hf O Hf O Hf O O Hf O O O O O Hf Hf O Hf O O O O O Hf O Hf Hf Hf O Hf O Hf O Hf O O O O O O Hf Hf Hf O Hf O O O Hf Hf Hf O O O O Hf Hf O O Zr Sm O O Sm O Zr O O O Sm Sm O Sm O O O Sm O O", "tags": "111001101011111101001001001001000101011101111011100000110100111010100101112111121122211222112212121121212222222112221212121211122212112121121112111111111111111111111", "positions_angstrom": [[1.727, 3.325, 10.685], [10.365, 8.004, 14.113], [2.164, 6.176, 15.632], [1.158, 9.436, 7.231], [10.282, 9.322, 8.037], [6.642, 7.161, 12.436], [2.538, 0.82, 10.444], [3.871, 9.848, 6.545], [10.337, 2.52, 13.571], [7.702, 5.45, 6.497], [3.753, 0.245, 9.49], [3.782, 6.866, 10.523], [1.303, 5.876, 10.868], [9.198, 8.754, 13.256], [6.507, 6.233, 13.782], [1.206, 1.762, 12.804], [6.388, 6.367, 6.298], [9.725, 1.79, 14.898], [8.786, 3.986, 8.89], [4.925, 8.612, 6.375], [10.27, 4.476, 9.25], [4.45, 1.598, 8.867], [5.206, 7.167, 7.058], [8.142, 0.829, 10.769], [5.641, 7.363, 8.623], [8.546, 9.056, 5.457], [5.808, 6.165, 15.274], [4.771, 2.083, 7.354], [7.656, 3.997, 5.762], [1.243, 4.651, 9.852], [1.164, 9.407, 5.619], [3.706, 4.853, 7.954], [9.131, 0.048, 5.86], [4.853, 4.951, 9.139], [3.899, 6.18, 7.018], [8.066, 3.492, 10.212], [9.299, 10.493, 7.49], [7.972, 2.366, 11.348], [5.533, 8.332, 12.526], [2.933, 6.03, 12.954], [9.624, 7.906, 7.577], [9.59, 0.041, 10.744], [1.933, 8.151, 11.997], [5.699, 1.957, 13.14], [4.55, 9.888, 10.62], [0.422, 7.996, 5.211], [0.048, 1.328, 10.512], [6.325, 6.356, 11.046], [5.186, 6.39, 9.871], [3.931, 3.467, 7.122], [6.352, 2.299, 7.221], [4.395, 0.877, 6.31], [0.125, 0.099, 5.154], [2.744, 9.601, 5.361], [8.164, 7.748, 12.457], [1.45, 1.8, 11.104], [9.46, 7.758, 5.941], [9.761, 9.844, 12.192], [7.792, 2.586, 6.568], [8.871, 6.288, 5.721], [9.139, 2.649, 12.475], [4.22, 2.496, 13.629], [4.941, 4.764, 15.37], [8.246, 1.367, 5.578], [4.734, 9.704, 12.246], [8.867, 2.793, 7.779], [3.492, 9.791, 13.304], [2.251, 5.004, 8.652], [7.91, 5.144, 8.102], [2.504, 6.755, 11.53], [3.472, 9.816, 8.133], [10.1, 9.459, 9.641], [1.854, 2.546, 18.183], [2.646, 7.69, 18.181], [1.539, 9.526, 23.843], [6.23, 7.814, 19.578], [2.58, 9.526, 15.939], [8.364, 4.37, 18.221], [4.946, 2.775, 18.019], [6.782, 6.027, 23.846], [3.21, 9.515, 20.188], [2.629, 4.49, 18.19], [1.854, 7.775, 22.027], [9.597, 9.53, 23.794], [9.593, 6.035, 23.801], [6.609, 2.17, 14.459], [0.456, 9.494, 19.707], [5.634, 0.778, 23.415], [4.384, 4.285, 21.833], [8.226, 6.031, 22.324], [8.341, 0.715, 18.08], [4.181, 7.679, 19.59], [4.384, 0.778, 21.828], [7.109, 4.28, 22.03], [6.974, 6.065, 18.628], [7.108, 0.779, 22.03], [3.257, 6.027, 20.293], [4.34, 6.038, 23.792], [8.428, 6.052, 20.208], [8.382, 9.442, 14.489], [5.638, 4.279, 23.418], [4.195, 0.72, 19.65], [7.108, 7.78, 22.033], [4.209, 4.42, 19.503], [1.857, 0.778, 22.026], [9.636, 0.779, 21.84], [9.596, 2.529, 23.795], [6.782, 9.53, 23.846], [1.854, 4.282, 22.021], [2.972, 9.527, 22.31], [4.341, 9.53, 23.783], [9.812, 0.791, 19.563], [1.676, 9.54, 18.03], [0.391, 0.777, 23.421], [9.635, 4.282, 21.841], [5.633, 7.779, 23.419], [0.512, 0.833, 17.857], [0.392, 4.278, 23.422], [10.04, 5.929, 16.339], [0.389, 7.776, 23.425], [0.266, 8.17, 17.426], [1.538, 6.024, 23.844], [8.454, 9.564, 20.177], [1.538, 2.531, 23.838], [4.838, 9.426, 18.302], [3.25, 2.536, 20.055], [7.008, 2.618, 18.68], [2.974, 6.029, 22.313], [8.224, 9.529, 22.322], [4.341, 2.53, 23.782], [9.815, 4.272, 19.646], [6.782, 2.529, 23.842], [8.318, 7.785, 18.232], [0.323, 3.831, 17.613], [8.226, 2.529, 22.321], [9.762, 7.788, 19.673], [2.973, 2.531, 22.308], [6.166, 0.83, 19.432], [8.482, 2.509, 20.144], [9.636, 7.776, 21.84], [0.336, 6.06, 19.344], [1.338, 6.087, 17.443], [7.001, 9.53, 18.687], [4.383, 7.778, 21.83], [0.43, 3.89, 14.187], [4.715, 9.29, 16.324], [8.985, 7.751, 16.094], [6.829, 9.439, 16.646], [5.711, 0.396, 12.741], [2.647, 4.484, 14.44], [7.187, 2.705, 16.683], [5.103, 2.763, 15.983], [0.513, 2.549, 19.794], [2.866, 2.698, 15.984], [4.806, 0.684, 15.687], [9.289, 3.971, 16.154], [2.117, 7.918, 14.128], [6.488, 2.667, 11.923], [7.881, 0.736, 15.664], [4.868, 7.494, 15.428], [7.041, 6.18, 16.39], [6.252, 4.3, 19.573], [2.795, 0.901, 14.639], [4.947, 6.064, 18.394], [2.946, 0.755, 18.103]]}, "structure_after_r2SCAN": {"cell_angstrom": [10.5, 10.5, 29.0], "elements": "O O O O Si Si O Si Si Si Si O O Si O O O O Si O O O Si O O O Si Si O Si Si Si Si O O O O Si O O O Si O Si O O O O Si O O O O O O Si Si O Si O O O O O Si O O O O Si O O Hf O O O O O O O O O O O O O O Hf O Hf O Hf O O Hf O O O O O Hf Hf O Hf O O O O O Hf O Hf Hf Hf O Hf O Hf O Hf O O O O O O Hf Hf Hf O Hf O O O Hf Hf Hf O O O O Hf Hf O O Zr Sm O O Sm O Zr O O O Sm Sm O Sm O O O Sm O O", "tags": "111001101011111101001001001001000101011101111011100000110100111010100101112111121122211222112212121121212222222112221212121211122212112121121112111111111111111111111", "positions_angstrom": [[1.708, 3.366, 10.685], [10.332, 8.056, 13.886], [2.102, 6.095, 15.443], [1.158, 9.436, 7.231], [10.282, 9.322, 8.037], [6.693, 7.169, 12.3], [2.454, 0.827, 10.335], [3.871, 9.848, 6.545], [10.196, 2.448, 13.388], [7.702, 5.45, 6.497], [3.732, 0.26, 9.472], [3.759, 6.913, 10.358], [1.267, 5.946, 10.809], [9.172, 8.793, 13.028], [6.595, 6.288, 13.671], [1.078, 1.724, 12.643], [6.388, 6.367, 6.298], [9.734, 1.703, 14.748], [8.786, 3.986, 8.89], [4.925, 8.612, 6.375], [10.263, 4.48, 9.243], [4.45, 1.598, 8.867], [5.206, 7.167, 7.058], [8.051, 0.814, 10.531], [5.641, 7.363, 8.623], [8.546, 9.056, 5.457], [5.754, 6.178, 15.092], [4.771, 2.083, 7.354], [7.656, 3.997, 5.762], [1.228, 4.687, 9.837], [1.164, 9.407, 5.619], [3.706, 4.853, 7.954], [9.131, 0.048, 5.86], [4.859, 4.922, 9.123], [3.899, 6.18, 7.018], [8.029, 3.529, 10.192], [9.299, 10.493, 7.49], [7.812, 2.306, 11.191], [5.606, 8.35, 12.384], [2.99, 6.13, 12.76], [9.624, 7.906, 7.577], [9.536, 0.115, 10.602], [1.96, 8.274, 11.814], [5.567, 2.002, 12.968], [4.544, 9.987, 10.639], [0.422, 7.996, 5.211], [-0.035, 1.424, 10.327], [6.303, 6.285, 10.991], [5.178, 6.369, 9.826], [3.931, 3.467, 7.122], [6.352, 2.299, 7.221], [4.395, 0.877, 6.31], [0.125, 0.099, 5.154], [2.744, 9.601, 5.361], [8.208, 7.757, 12.183], [1.374, 1.819, 10.972], [9.46, 7.758, 5.941], [9.717, 9.986, 12.074], [7.792, 2.586, 6.568], [8.871, 6.288, 5.721], [8.915, 2.48, 12.393], [4.045, 2.449, 13.36], [4.877, 4.795, 15.124], [8.246, 1.367, 5.578], [4.801, 9.727, 12.235], [8.867, 2.793, 7.779], [3.591, 9.762, 13.323], [2.251, 5.004, 8.652], [7.91, 5.144, 8.102], [2.5, 6.862, 11.372], [3.472, 9.816, 8.133], [10.116, 9.462, 9.627], [1.763, 2.589, 17.986], [2.594, 7.683, 17.946], [1.476, 9.565, 23.594], [6.144, 7.857, 19.357], [2.531, 9.524, 15.839], [8.278, 4.403, 18.017], [4.848, 2.773, 17.87], [6.718, 6.067, 23.596], [3.094, 9.563, 19.886], [2.556, 4.508, 17.993], [1.79, 7.815, 21.777], [9.534, 9.57, 23.544], [9.53, 6.074, 23.551], [6.467, 2.43, 14.234], [0.384, 9.545, 19.564], [5.571, 0.817, 23.165], [4.321, 4.324, 21.584], [8.163, 6.07, 22.074], [8.243, 0.738, 17.815], [4.118, 7.701, 19.35], [4.32, 0.817, 21.578], [7.046, 4.319, 21.781], [6.905, 6.084, 18.427], [7.045, 0.818, 21.78], [3.174, 6.066, 20.051], [4.276, 6.077, 23.542], [8.363, 6.087, 19.972], [8.275, 9.429, 14.216], [5.575, 4.319, 23.168], [4.133, 0.788, 19.396], [7.045, 7.819, 21.783], [4.138, 4.449, 19.305], [1.794, 0.817, 21.776], [9.573, 0.818, 21.59], [9.532, 2.568, 23.545], [6.719, 9.569, 23.596], [1.791, 4.321, 21.771], [2.908, 9.566, 22.06], [4.278, 9.57, 23.533], [9.725, 0.817, 19.322], [1.665, 9.563, 17.956], [0.328, 0.817, 23.171], [9.572, 4.321, 21.591], [5.57, 7.818, 23.169], [0.446, 0.826, 17.662], [0.329, 4.318, 23.172], [10.007, 5.991, 16.119], [0.326, 7.816, 23.175], [0.191, 8.19, 17.362], [1.475, 6.063, 23.595], [8.377, 9.605, 19.926], [1.475, 2.57, 23.588], [4.767, 9.47, 18.05], [3.158, 2.571, 19.839], [6.922, 2.644, 18.478], [2.911, 6.068, 22.063], [8.161, 9.569, 22.072], [4.278, 2.569, 23.532], [9.745, 4.303, 19.414], [6.719, 2.568, 23.592], [8.218, 7.806, 18.039], [0.235, 3.875, 17.397], [8.163, 2.568, 22.071], [9.711, 7.825, 19.418], [2.91, 2.57, 22.058], [6.1, 0.847, 19.218], [8.409, 2.531, 19.905], [9.573, 7.815, 21.59], [0.276, 6.07, 19.149], [1.282, 6.09, 17.259], [6.923, 9.552, 18.454], [4.32, 7.817, 21.58], [0.239, 3.884, 13.88], [4.669, 9.325, 16.075], [8.88, 7.83, 15.884], [6.761, 9.385, 16.407], [5.789, 0.397, 12.786], [2.525, 4.437, 14.098], [7.038, 2.78, 16.494], [4.994, 2.837, 15.832], [0.43, 2.58, 19.576], [2.793, 2.758, 15.818], [4.812, 0.761, 15.535], [9.132, 4.047, 15.882], [2.114, 7.927, 14.03], [6.284, 2.584, 11.643], [7.678, 0.769, 15.378], [4.799, 7.496, 15.214], [6.968, 6.15, 16.221], [6.175, 4.317, 19.371], [2.568, 0.917, 14.558], [4.883, 6.08, 18.185], [2.869, 0.816, 17.863]]}, "notes_on_the_results": {"known_limit": "Where our DFT code holds a lanthanide's 4f shell in the core, it uses pslibrary's PAW files with an added f projector. That projector was set by agreement with VASP, so a repeat in VASP isn't wholly independent. "}, "run_times": ["melt and quench of 2 cells with the learned potential PET-MAD, 64 runs (165 atoms): 2,221 to 6,675 s each on 4 vCPUs (AMD EPYC, Intel Xeon).", "r²SCAN relaxation in our DFT code, 128 runs (165 atoms): 161 to 1,222 s each on 16 vCPUs (AMD EPYC, Intel Xeon).", "HSE06 single point in our DFT code, 4 runs (165 atoms): 526 to 1,057 s each on 16 vCPUs (AMD EPYC, Intel Xeon)."]}